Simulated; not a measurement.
{"formula": "BaZnIn2Al", "space_group": "I-4m2", "property": "electric field gradients and quadrupole couplings", "method": {"name": "r²SCAN", "program": "dft", "known_error": "In our tests on 74 crystals, 83 quadrupole couplings of various elements lay typically 10% from the measured ones, and within 25% four times in five, though small ones can be far off."}, "notes": ["The gradients are for atoms at rest. Vzz is the tensor's principal value of largest size. A coupling is the size of eQVzz/h, for the isotope's tabulated quadrupole moment Q (Stone, IAEA, INDC(NDS)-0833, 2021).", "Spin–orbit coupling is left out, which can move the gradients at and beside In. In our tests it moved some heavy elements' by next to nothing, and Bi's in Bi₂Se₃ by over half."], "caution": "Some of these results are doubtful; see the notes after them.", "values": {"sites": {"Ba": {"Vzz_1e21_V_per_m2": 3.31, "asymmetry": 0.0, "isotope": "137Ba", "quadrupole_coupling_size_MHz": 18.9, "highest_NQR_line_MHz": 9.43}, "Zn": {"Vzz_1e21_V_per_m2": -3.53, "asymmetry": 0.0, "isotope": "67Zn", "quadrupole_coupling_size_MHz": 10.4, "highest_NQR_line_MHz": 3.13}, "In": {"Vzz_1e21_V_per_m2": -2.46, "asymmetry": 0.16, "isotope": "115In", "quadrupole_coupling_size_MHz": 46.0, "highest_NQR_line_MHz": 7.65}, "Al": {"Vzz_1e21_V_per_m2": -1.76, "asymmetry": 0.0, "Vzz_axis": "along c", "isotope": "27Al", "quadrupole_coupling_size_MHz": 6.22, "highest_NQR_line_MHz": 1.87}}}, "structure": {"cell": {"a": 4.701, "c": 11.86}, "sites": [["Ba", "2a", 0, 0, 0], ["Zn", "2c", 0, 0.5, 0.25], ["In", "4e", 0, 0, 0.3769], ["Al", "2d", 0, 0.5, 0.75]], "relaxed_in": "r²SCAN", "starting_structure": "a calculated one from the Alexandria database"}, "ground_state": {"method": "r²SCAN", "program": "dft", "energy_above_hull_meV_per_atom": 44, "magnetic_order": "none"}, "notes_on_the_results": {"notes": ["By Löwdin's projections, Al's p orbital along the axis of Vzz holds 0.76 electrons, and the two across it 0.72 each on average. These counts move charge from anions to cations, so they compare only between sites with like neighbours, and to about 0.03 electron. In our tests an imbalance of under 0.2 electron followed the gradient poorly.", "At Ba, Zn and In, a coarser mesh of k-points may change the gradient by up to a quarter, or by 0.04 × 10²¹ V/m² where it is small."]}, "run_times": {"this_property": ["r²SCAN single point with electric field gradients, 2 runs (5 atoms): 26 s (1,600 k-points) and 42 s (3,087 k-points) on 4 vCPUs (AMD EPYC).", "r²SCAN single point (5 atoms, 864 k-points): 22 s on 4 vCPUs (AMD EPYC).", "Together these used 6.0 vCPU-minutes."]}}